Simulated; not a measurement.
{"formula": "RbK2TaTe4", "space_group": "I-42m", "property": "electric field gradients and quadrupole couplings", "method": {"name": "r²SCAN+rVV10", "program": "dft", "known_error": "In our tests on 74 crystals, 83 quadrupole couplings of various elements lay typically 10% from the measured ones, and within 25% four times in five, though small ones can be far off."}, "notes": ["The gradients are for atoms at rest. Vzz is the tensor's principal value of largest size. A coupling is the size of eQVzz/h, for the isotope's tabulated quadrupole moment Q (Stone, IAEA, INDC(NDS)-0833, 2021).", "Spin–orbit coupling is left out, which can move the gradients at and beside Ta and Te. In our tests it moved some heavy elements' by next to nothing, and Bi's in Bi₂Se₃ by over half.", "The remaining notes are on the crystal's structure and ground state.", "The gap in r²SCAN+rVV10 is typically 20 to 30% too narrow, by our tests.", "With spin–orbit coupling a gap in r²SCAN+rVV10 is usually too narrow, so it needn't be nearer the real one than the gap without."], "values": {"sites": {"Rb": {"Vzz_1e21_V_per_m2": -4.76, "asymmetry": 0.0, "isotope": "87Rb", "quadrupole_coupling_size_MHz": 15.4, "highest_NQR_line_MHz": 7.68}, "K": {"Vzz_1e21_V_per_m2": -2.14, "asymmetry": 0.14, "Vzz_axis": "at right angles to c", "isotope": "39K", "quadrupole_coupling_size_MHz": 3.11, "highest_NQR_line_MHz": 1.56}, "Ta": {"Vzz_1e21_V_per_m2": 0.65, "asymmetry": 0.0, "isotope": "181Ta", "quadrupole_coupling_size_MHz": 49.8, "highest_NQR_line_MHz": 10.7}, "Te": {"Vzz_1e21_V_per_m2": 3.41, "asymmetry": 0.05}}}, "structure": {"cell": {"a": 8.451, "c": 8.755}, "sites": [["Rb", "2a", 0, 0, 0], ["K", "4c", 0, 0.5, 0], ["Ta", "2b", 0, 0, 0.5], ["Te", "8i", 0.1798, 0.1798, 0.3278]], "relaxed_in": "r²SCAN+rVV10", "starting_structure": "a calculated one from the Open Quantum Materials Database"}, "ground_state": {"method": "r²SCAN+rVV10", "program": "dft", "energy_above_hull_meV_per_atom": 26, "magnetic_order": "none"}, "notes_on_the_results": {"notes": ["Among the atoms of K, Vzz lies along 2 different directions."]}, "run_times": {"this_property": ["r²SCAN+rVV10 single point with electric field gradients (8 atoms, 5×5×5 k-mesh): 22 s on 4 vCPUs (Intel Xeon)."]}}